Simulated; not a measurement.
{"formula": "Rb4RhSbCl12", "space_group": "P4/mmm", "property": "band gap", "method": {"name": "HSE06, without phonons or spin–orbit coupling, but for the values that name the coupling", "program": "dft", "known_error": "In our tests on 13 compounds of Ru, Rh or Os without moments, to which it gave under 2.3 eV, HSE06's gap was always wider than the measured one, by 0.35 eV on average."}, "notes": ["Whether the gap is direct is left open, since the calculated cell is nearly 4 copies of a smaller one, whose bands it folds together.", "The change that spin–orbit coupling makes to the gap is from HSE06 made self-consistent with it."], "values": {"band_gap_eV": 1.18, "gap_type": null, "least_direct_gap_eV": null, "band_gap_with_spin_orbit_eV": 1.15}, "structure": {"cell": {"a": 6.994, "c": 9.917}, "sites": [["Rb", "4i", 0, 0.5, 0.2229], ["Rh", "1a", 0, 0, 0], ["Sb", "1d", 0.5, 0.5, 0.5], ["Cl", "2g", 0, 0, 0.2381], ["Cl", "2h", 0.5, 0.5, 0.2585], ["Cl", "4j", 0.2383, 0.2383, 0], ["Cl", "4k", 0.258, 0.258, 0.5]], "relaxed_in": "r²SCAN+rVV10", "starting_structure": "a calculated one from the Materials Project"}, "ground_state": {"method": "r²SCAN+rVV10", "program": "dft", "energy_above_hull_meV_per_atom": 0, "band_gap_eV": 0.11, "band_gap_with_spin_orbit_eV": 0.09, "magnetic_order": "none"}, "notes_on_the_results": {"notes": ["The coupling changes the ground state's gap by at most a third, and on average narrows its direct gaps by under a third of the least one, so the bands are taken not to be inverted by it."]}, "run_times": {"this_property": ["HSE06 single point (18 atoms, 32 k-points): 35 s on 16 vCPUs (Intel Xeon).", "HSE06 single point with band energies, 2 runs (18 atoms): 26 s (8 k-points, bands at 3 k-points) and 29 s (3×3×3 k-mesh, bands at 5 k-points) on 16 vCPUs (Intel Xeon).", "HSE06+SOC single point with band energies (18 atoms, 3×3×3 k-mesh, bands at 2 k-points): 5.1 min on 16 vCPUs (Intel Xeon).", "Together these used 1.8 vCPU-hours."]}}